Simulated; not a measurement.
{"formula": "BiCrF5", "space_group": "C2/c", "property": "Bader charges", "method": {"name": "r²SCAN+U (U = 1 eV on Cr), with Bader's analysis of the density", "program": "our DFT code", "known_error": "In our tests on over 100 crystals, our DFT code's and VASP's mean charges of an element differed by 0.01 e in the median, and by about 0.3 e at most, in perchlorates, where our DFT code's match a calculation with all the electrons."}, "notes": ["A Bader charge is not an oxidation state: in a salt it's usually smaller, and in an alloy it also counts how the atoms share the space.", "Our own script averages the atoms' charges, and gives any maximum of the density on a bond between two like atoms of a non-metal or metalloid to those atoms.", "The values leave out spin–orbit coupling.", "The remaining notes are on the crystal's structure and ground state.", "In our tests on five chlorides and bromides, the gap in r²SCAN with a U was up to 1.5 eV too narrow. We have tested no fluoride, whose gap may be several eV too narrow.", "With spin–orbit coupling a gap in r²SCAN+U is usually too narrow, so it needn't be nearer the real one than the gap without.", "r²SCAN+U can choose the wrong magnetic order, or give one to a crystal that really has none."], "values": {"mean_charges_e": {"Bi": 2.28, "Cr": 1.62, "F": -0.78}, "mean_basin_volumes_Å3": {"Bi": 17.4, "Cr": 11.3, "F": 16.6}}, "structure": {"cell": {"a": 9.121, "b": 7.379, "c": 7.493, "beta": 113.82}, "sites": [["Bi", "4e", 0, 0.4485, 0.25], ["Cr", "4a", 0, 0, 0], ["F", "4e", 0, 0.0986, 0.25], ["F", "8f", 0.0011, 0.3264, 0.945], ["F", "8f", 0.2351, 0.0117, 0.6198]], "relaxed_in": "r²SCAN+U (U = 1 eV on Cr)", "starting_structure": "a calculated one from the Alexandria database"}, "ground_state": {"method": "r²SCAN+U", "program": "our DFT code", "energy_above_hull_meV_per_atom": 136, "magnetic_order": "antiferromagnetic"}, "notes_on_the_results": {"notes": ["The basins leave out 3% of the cell, where the density is under 0.001 electrons per bohr³."]}, "run_times": {"this_property": ["Our DFT code, r²SCAN+U single point with Bader charges (28 atoms, 96 k-points, spin-polarised): 87 s on 16 vCPUs (AMD EPYC)."]}}